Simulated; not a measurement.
{"formula": "Cu2Ti3V(PO4)6", "space_group": "P1", "property": "band gap", "method": {"name": "HSE06, without phonons or spin–orbit coupling", "program": "dft", "known_error": "In our tests on 44 magnetic insulators of 3d metals, HSE06 missed the measured gap, mostly an edge of absorption, by 0.7 eV on average, and was usually too wide."}, "notes": ["The least direct gap is taken within one spin.", "HSE06 can hold up moments and open a false gap in a compound that is really a metal, as many with one d electron or a mixed valence are.", "Coordinates of k are in the reciprocal axes of the conventional cell.", "The remaining notes are on the crystal's structure and ground state.", "r²SCAN binds monovalent Cu in oxides too weakly against divalent Cu and the metal, by about 0.1 eV for each Cu atom in our test against measurement. So it makes Cu₂O unstable against CuO and Cu, though the real one is stable.", "r²SCAN+U can choose the wrong magnetic order, or give one to a crystal that really has none.", "With a U, an order of the d orbitals can distort a crystal far more than it really does."], "caution": "The crystal's structure or ground state is in some doubt; see the notes after the results.", "structure": {"cell": {"a": 8.489, "b": 8.556, "c": 8.588, "alpha": 60.17, "beta": 60.67, "gamma": 60.35}, "sites": [["Cu", "1a", 0, 0, 0], ["Cu", "1a", 0.4791, 0.5616, 0.3564], ["Ti", "1a", 0.075, 0.6428, 0.6507], ["Ti", "1a", 0.5687, 0.1437, 0.1456], ["Ti", "1a", 0.9158, 0.3629, 0.3722], ["V", "1a", 0.4228, 0.862, 0.8563], ["P", "1a", 0.2374, 0.9727, 0.2449], ["P", "1a", 0.2405, 0.5455, 0.9688], ["P", "1a", 0.2545, 0.2555, 0.5381], ["P", "1a", 0.7441, 0.7534, 0.4664], ["P", "1a", 0.7522, 0.4553, 0.0374], ["P", "1a", 0.7545, 0.0356, 0.7584], ["O", "1a", 0.0613, 0.1267, 0.3129], ["O", "1a", 0.0647, 0.4983, 0.1296], ["O", "1a", 0.0744, 0.3175, 0.4932], ["O", "1a", 0.2262, 0.9564, 0.0811], ["O", "1a", 0.229, 0.7383, 0.9537], ["O", "1a", 0.2409, 0.0939, 0.727], ["O", "1a", 0.2469, 0.5647, 0.779], ["O", "1a", 0.2534, 0.7766, 0.4087], ["O", "1a", 0.2658, 0.425, 0.5478], ["O", "1a", 0.421, 0.01, 0.1888], ["O", "1a", 0.4235, 0.3827, 0.0081], ["O", "1a", 0.4324, 0.1991, 0.375], ["O", "1a", 0.5629, 0.8026, 0.626], ["O", "1a", 0.5677, 0.6165, 0.0131], ["O", "1a", 0.5744, 0, 0.8111], ["O", "1a", 0.7424, 0.4286, 0.2354], ["O", "1a", 0.7464, 0.5909, 0.4338], ["O", "1a", 0.7499, 0.923, 0.2783], ["O", "1a", 0.7564, 0.2254, 0.5964], ["O", "1a", 0.7665, 0.0441, 0.9286], ["O", "1a", 0.7666, 0.2636, 0.0488], ["O", "1a", 0.9227, 0.6968, 0.5117], ["O", "1a", 0.9311, 0.4982, 0.8799], ["O", "1a", 0.9354, 0.8729, 0.7005]], "relaxed_in": "r²SCAN+U (U = 1.4 eV on Ti and 1 eV on V)", "starting_structure": "a calculated one from the Materials Project"}, "values": {"band_gap_eV": 0.11, "gap_type": "indirect, but nearly direct", "valence_top_at": "zone-boundary point k = (0, 0, 0.5)", "conduction_bottom_at": "zone-boundary point k = (0.5, 0.5, 0.5)", "least_direct_gap_eV": 0.12, "least_direct_gap_at": "Γ", "sizes_of_the_largest_moments_within_atomic_spheres_μB": {"V": 1.49, "Cu": 0.59}}, "ground_state": {"method": "r²SCAN+U", "program": "dft", "energy_above_hull_meV_per_atom": 11, "band_gap_eV": 0.0, "magnetic_order": "ferrimagnetic", "kind_of_order_is_decided_in_this_method": false}, "notes_on_the_results": {"notes": ["Both edges belong to the majority spin.", "The remaining notes are on the crystal's structure and ground state.", "The crystal's relaxation moved far from the starting structure.", "The crystal's relaxation began in space group R3 with 36 atoms in the primitive cell, and didn't keep that symmetry.", "The magnetic order is undecided, since the lowest states are too close to rank with confidence.", "The ground state's Fermi level lies less than 0.1 eV below a gap of about 1.1 eV, with 1 hole between them for every 36 atoms.", "The crystal comes out as a metal with its U, which suits insulators: a U favours moments, and an order of charges or orbitals that would open a gap can be missed."]}, "run_times": {"this_property": ["HSE06 single point with band energies, 3 runs (36 atoms, 3×3×3 k-mesh, spin-polarised): from 2.0 min (bands at 7 k-points) to 3.7 min (bands at 12 k-points) on 32 vCPUs, summing to 8.2 min.", "PBEsol+U single point, 2 runs (36 atoms, 8 k-points, spin-polarised): 27 to 34 s each on 4 vCPUs (AMD EPYC).", "PBEsol+U search for the lowest filling of the orbitals (36 atoms, 8 k-points, spin-polarised, light settings): 4.7 min on 4 vCPUs (AMD EPYC).", "Together these used 4.8 vCPU-hours."]}}